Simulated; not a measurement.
{"formula": "YbBi2O4Br", "space_group": "P4/mmm", "property": "magnetic ground state among collinear orders", "method": {"name": "r²SCAN", "program": "dft", "known_error": "On compounds of Ce, Yb and the actinides in our tests, it told rightly whether a magnet has a net moment or is an antiferromagnet in 29 of 41, and gave moments to 30 of 43 that have no magnetic order."}, "notes": ["The moments are spins alone, and a site's is that within a sphere whose radius is about 0.4 of its atom's shortest bond.", "The values with spin–orbit coupling rest on a further run, with no atom moved and the spins started along c. All the others leave it out.", "r²SCAN binds trivalent Yb too weakly, by about 0.6 eV for each Yb atom beyond its usual error, and divalent YbCl₂ by 0.4, in our tests against measurement. It also puts Yb's filled 4f levels too high, which narrows the gap of a compound of divalent Yb or closes it.", "The ground state's two gaps alone don't show whether spin–orbit coupling has inverted the bands.", "Beside the open 4f shell of trivalent Ce, Eu or Yb, the gap in r²SCAN usually opens at the 4f levels, and was 4 to 8 times too narrow in our tests on five oxides."], "caution": "Some of these results are doubtful; see the notes after them.", "values": {"magnetic_order": "antiferromagnetic", "kind_of_order_is_decided_in_this_method": true, "net_moment_μB_per_formula_unit": 0.0, "site_moments_μB": {"Yb": [0.9, -0.9]}, "with_spin_orbit": {"sizes_of_spin_moments_μB": {"Yb": 0.84}}, "without_it_on_the_same_k_points": {"sizes_of_spin_moments_μB": {"Yb": 0.9}}, "list_of_orders": [{"order": "the ground state's order (spins opposed in half of the Yb–Yb pairs at 3.85 Å and none at 9.24 Å)", "energy_meV_per_magnetic_atom": -3.4}, {"order": "spins opposed in half of the Yb–Yb pairs at 3.85 Å and all at 9.24 Å", "energy_meV_per_magnetic_atom": -3.3}, {"order": "spins opposed in all of the Yb–Yb pairs at 3.85 Å and all at 9.24 Å", "energy_meV_per_magnetic_atom": -1.7}, {"order": "spins opposed in all of the Yb–Yb pairs at 3.85 Å and none at 9.24 Å", "energy_meV_per_magnetic_atom": -1.7}, {"order": "parallel spins", "energy_meV_per_magnetic_atom": 0}]}, "structure": {"cell": {"a": 3.853, "c": 9.241}, "sites": [["Yb", "1a", 0, 0, 0], ["Bi", "2h", 0.5, 0.5, 0.2667], ["O", "4i", 0, 0.5, 0.1462], ["Br", "1b", 0, 0, 0.5]], "relaxed_in": "r²SCAN", "starting_structure": "a measured one from the Crystallography Open Database"}, "ground_state": {"method": "r²SCAN", "program": "dft", "energy_above_hull_meV_per_atom": 0}, "notes_on_the_results": {"notes": ["By their coarse meshes of k-points, the list's energies can be several meV off.", "Spins are opposed in half of the Yb–Yb pairs at 3.85 Å and in all at 5.45 Å. The spins form alternating (100) layers, 3.9 Å apart.", "This is the lowest state found from seven collinear starts. The list's distances and energies, per Yb, are from rougher runs with fewer k-points, on the structure relaxed from parallel spins. With the full k-points, and relaxed only where that promised a gain, this state lies 3.4 meV per Yb below parallel spins. Relaxing this order promised next to no gain, so its structure is the one to which the parallel start relaxed. The list leaves out further states, from −0.1 up."]}}